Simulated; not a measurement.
{"formula": "LaCeO2S", "space_group": "P3m1", "property": "band gap", "method": {"name": "HSE06, without phonons or spin–orbit coupling", "program": "dft", "known_error": "We have no test on such magnets, and in our tests on 44 magnetic insulators of 3d metals HSE06 missed the measured gap by 0.7 eV on average."}, "notes": ["The least direct gap is taken within one spin.", "The remaining notes are on the crystal's structure and ground state.", "r²SCAN leaves the 4f electron of trivalent Ce at the Fermi level, which can make an insulator a metal. A partly filled 4f shell has several states in r²SCAN, and a calculation can end in one that is up to 0.1 eV per atom above the lowest.", "r²SCAN can choose the wrong magnetic order, or give one to a crystal that really has none."], "caution": "The crystal's structure or ground state is in some doubt; see the notes after the results.", "values": {"band_gap_eV": 2.68, "gap_type": "indirect", "valence_top_at": "Γ", "conduction_bottom_at": "K", "least_direct_gap_eV": 2.75, "least_direct_gap_at": "K"}, "structure": {"cell": {"a": 4.027, "c": 6.925}, "sites": [["La", "1a", 0, 0, 0], ["Ce", "1b", "1/3", "2/3", 0.4379], ["O", "1a", 0, 0, 0.3489], ["O", "1b", "1/3", "2/3", 0.0928], ["S", "1c", "2/3", "1/3", 0.7149]], "relaxed_in": "r²SCAN", "starting_structure": "a calculated one from the Open Quantum Materials Database"}, "ground_state": {"method": "r²SCAN", "program": "dft", "energy_above_hull_meV_per_atom": 1, "band_gap_eV": 0.54, "magnetic_order": "ferromagnetic", "kind_of_order_is_decided_in_this_method": false}, "notes_on_the_results": {"notes": ["Both edges belong to the majority spin.", "The remaining notes are on the crystal's structure and ground state.", "The magnetic order is undecided, since an order that lay near or below parallel spins in rougher runs has no final run on this structure."]}, "run_times": {"this_property": ["HSE06 single point with band energies (5 atoms, 75 k-points, bands at 8 k-points, spin-polarised): 1.8 min on 16 vCPUs (Intel Xeon)."]}}